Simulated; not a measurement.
{"formula": "Th2NpN5", "space_group": "C2/c", "property": "electric field gradients and quadrupole couplings", "method": {"name": "r²SCAN", "program": "dft", "known_error": "In our tests on 74 crystals, 83 quadrupole couplings of various elements lay typically 10% from the measured ones, and within 25% four times in five, though small ones can be far off."}, "notes": ["The gradients are for atoms at rest. Vzz is the tensor's principal value of largest size. A coupling is the size of eQVzz/h, for the isotope's tabulated quadrupole moment Q (Stone, IAEA, INDC(NDS)-0833, 2021). A site's number counts its element's sites in the structure's order.", "Spin–orbit coupling is left out, which can move the gradients at and beside Th and Np. In our tests it moved some heavy elements' by next to nothing, and Bi's in Bi₂Se₃ by over half.", "We haven't compared a gradient at Th with measurement, so the known error doesn't cover it.", "The remaining notes are on the crystal's structure and ground state.", "The ground state's two gaps alone don't show whether spin–orbit coupling has inverted the bands.", "With spin–orbit coupling a gap in r²SCAN is usually too narrow, unless the bands are inverted, so it needn't be nearer the real one than the gap without."], "caution": "Some of these results are doubtful; see the notes after them.", "values": {"sites": {"Th": {"Vzz_1e21_V_per_m2": 44.2, "asymmetry": 0.52, "isotope": "229Th", "quadrupole_coupling_size_MHz": 3327, "highest_NQR_line_MHz": 953}, "Np": {"Vzz_1e21_V_per_m2": null}, "N1": {"Vzz_1e21_V_per_m2": -1.13, "asymmetry": 0.11, "Vzz_axis": "at 79° to its shortest bond (to Np)", "isotope": "14N", "quadrupole_coupling_size_MHz": 0.558, "highest_NQR_line_MHz": 0.434}, "N2": {"Vzz_1e21_V_per_m2": 0.75, "asymmetry": 0.24, "Vzz_axis": "at 55° to its shortest bond (to Np)", "isotope": "14N", "quadrupole_coupling_size_MHz": 0.372, "highest_NQR_line_MHz": 0.301}, "N3": {"Vzz_1e21_V_per_m2": 1.36, "asymmetry": 0.9, "Vzz_axis": "at 32° to its shortest bond (to Np)", "isotope": "14N", "quadrupole_coupling_size_MHz": 0.671, "highest_NQR_line_MHz": 0.654}}}, "structure": {"cell": {"a": 11.782, "b": 5.646, "c": 7.923, "beta": 110.58}, "sites": [["Th", "8f", 0.1686, 0.4662, 0.3292], ["Np", "4a", 0, 0, 0], ["N", "4e", 0, 0.1714, 0.25], ["N", "8f", 0.1294, 0.2272, 0.0273], ["N", "8f", 0.156, 0.2511, 0.6009]], "relaxed_in": "r²SCAN", "starting_structure": "a calculated one from the Alexandria database"}, "ground_state": {"method": "r²SCAN", "program": "dft", "energy_above_hull_meV_per_atom": 65, "magnetic_order": "none"}, "notes_on_the_results": {"notes": ["In 10²¹ V/m², Vzz comes out as +73.7 (asymmetry 0.96) at Np. That isn't given as a value, since the f shell may be partly filled, and this calculation can't be relied on for which of its orbitals are filled.", "By Löwdin's projections, N1's p orbital along the axis of Vzz holds 1.35 electrons, and the two across it 1.28 each on average; N2's p orbital along the axis of Vzz holds 1.29 electrons, and the two across it 1.30 each on average; N3's p orbital along the axis of Vzz holds 1.31 electrons, and the two across it 1.35 each on average. These counts move charge from anions to cations, so they compare only between sites with like neighbours, and to about 0.03 electron. In our tests an imbalance of under 0.2 electron followed the gradient poorly.", "Where the asymmetry is near 1, Vzz's sign and axis say little.", "The remaining notes are on the crystal's structure and ground state.", "At its size, the gap in r²SCAN is typically 20 to 40% too narrow, by our tests, and can be under half the real one."]}, "run_times": {"this_property": ["r²SCAN single point with electric field gradients (16 atoms, 200 k-points): 15 s on 16 vCPUs (Intel Xeon).", "r²SCAN single point (16 atoms, 200 k-points): 18 s on 16 vCPUs (Intel Xeon).", "Together these used 8.8 vCPU-minutes."]}}